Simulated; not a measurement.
{"formula": "CsV2AsO8", "space_group": "P-3", "property": "effective masses", "method": {"name": "r²SCAN without spin–orbit coupling or phonons, as the bare bands' conductivity masses, averaged over each edge's carriers at 300 K", "program": "The DFT code and BoltzTraP2 26.3.1"}, "notes": ["A carrier's mass is the harmonic mean over directions.", "The distance to the next band is the least at one k-point, among the states within 0.1 eV of the edge.", "Coordinates of k are in the reciprocal axes of the conventional cell.", "The remaining notes are on the crystal's structure and ground state.", "In a chromate or an alkali metal's vanadate, the gap in r²SCAN can be too wide, as four were by 15 to 23% in our tests."], "caution": "Some of these results are doubtful; see the notes after them.", "structure": {"cell": {"a": 5.145, "c": 8.441}, "sites": [["Cs", "1a", 0, 0, 0], ["V", "2d", "1/3", "2/3", 0.3146], ["As", "1b", 0, 0, 0.5], ["O", "2d", "1/3", "2/3", 0.1232], ["O", "6g", 0.0541, 0.3088, 0.3733]], "relaxed_in": "r²SCAN", "starting_structure": "a calculated one, made by putting other elements into a structure from the Materials Project or the Crystallography Open Database and relaxing it with the learned potential PET-OMat"}, "values": {"electron_mass_mₑ": 3.7, "electron_masses_by_direction_mₑ": {"in the ab plane": 2.6, "along c": 36}, "electron_density_of_states_mass_mₑ": 6.6, "effective_density_of_conduction_states_at_300_K_per_cm3": 4.2e+20, "conduction_bottom_at": "near k = (0.65, −0.32, 0.29)", "distance_to_the_next_conduction_band_eV": 0.58, "hole_mass_mₑ": 13, "hole_masses_by_direction_mₑ": {"in the ab plane": 14, "along c": 10}, "hole_density_of_states_mass_mₑ": 25, "effective_density_of_valence_states_at_300_K_per_cm3": 3.2e+21, "valence_top_at": "near k = (0.08, 0.26, 0.26)", "distance_to_the_next_valence_band_eV": 0.0}, "ground_state": {"method": "r²SCAN", "program": "dft", "energy_above_hull_meV_per_atom": 14, "magnetic_order": "none"}, "notes_on_the_results": {"on_the_method": {"known_error": "We have no test on bands as narrow as its electrons' and holes', whose masses depend strongly on the functional, and whose real carriers often hop as small polarons."}}, "run_times": {"this_property": ["r²SCAN single point with band energies, 2 runs (12 atoms, 48 k-points): 12 s (bands at 2 k-points) and 16 s (bands at 56 k-points) on 4 vCPUs (Intel Xeon).", "r²SCAN single point with band energies, 3 runs (12 atoms, 48 k-points): from 13 s to 20 s (both of those: bands at 320 k-points) on 16 vCPUs (Intel Xeon), summing to 48 s.", "BoltzTraP2, band interpolation and Boltzmann transport (12 atoms, 6 bands, 302 irreducible k-points): 6 s on 4 vCPUs (AMD EPYC).", "Together these used 15 vCPU-minutes."]}}